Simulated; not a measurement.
{"property": "XPS core-level shifts at a defect", "host": "silicon", "formula": "Si", "space_group": "Fd-3m", "defect": "Se on a site of Si next to Se on a site of Si", "symbol": "Se_Si–Se_Si(0)", "charge": 0, "series": ["Core-level shifts of Se in silicon", "Core-level shifts of the host's atoms around a guest on a site of Si next to Se on a site of Si in silicon"], "method": "Every value is calculated by DFT, and not measured, in the plane-wave PAW program VASP 6.6.1. The cell has 216 sites, on a lattice from r²SCAN in our DFT code, with one mean-value k-point, a cutoff of 320 eV and the PAW files Se_GW and Si_GW. The start is the lowest state of this charge in an earlier search of many sites, shapes and spins, in r²SCAN and HSE06. Its relaxation is in the meta-GGA r²SCAN, as a closed shell. That state's bonds, charges and core levels are used to choose at most three atoms, within 5.5 Å of the defect. On that structure, r²SCAN, the screened hybrid HSE06 and the GGA PBEsol give each one's binding energy as the difference of two total energies (ΔSCF), without and with a whole core hole. Its electron leaves the cell, the valence electrons relax, and the atoms and the other core electrons are held. The hole has no spin, and there is no spin–orbit coupling. Such an energy holds a constant of the PAW file, so only its shift is given, from a reference in the same supercell. Our own code aligns each cell with the perfect one by its far atoms' core levels, and takes out the potential of a charged defect's images, as Kumagai and Oba's point charges (Phys. Rev. B 89, 195205) in the crystal's calculated static permittivity. The warm-ups start from neutral atoms' density, which in a charged cell draws a harmless warning from VASP's mixer (BRMIX).", "definitions": "A positive shift is to a higher binding energy. It's that between two peaks of one sample, with one Fermi level, in the limit of few defects. A defect that moves the Fermi level also moves all the peaks together, which isn't counted. A charged defect's own potential is counted, with no screening by free carriers or by a nearby defect of the other sign. The initial-state part is from the Kohn–Sham core level in the ground state, and the screening part is the rest, which is negative where the electrons screen the hole better than at the reference. The final state is the one that an SCF with a closed shell reached, and there are no satellites, widths or intensities. Few atoms lie beside a dilute defect, so a shift doesn't show that its peak could be seen. A small v is a vacancy.", "lab_check": "This method missed its lab check, whose mark was a mean miss of 25%. On 36 shifts of a host's atom with one or two known bonds changed, r²SCAN's mean miss was 0.63 eV, or 56% of the measured shifts' mean size (59% in HSE06 and 52% in PBEsol). Of the 34 that were measured at 0.3 eV or more, it gave 33 the right sign and 1 almost no shift, but it gave the smaller shift of Si–H in silicon the wrong sign. All are lines of O, C, Si, Ge or As, so no metal's line was checked, and none was measured at a lone defect in a bulk crystal. They are of the same bond at a surface, at an interface or in a film, where its strain, screening and charge differ. Our shift was too large in 13 of the 14 where our defect was charged (mostly O–H), and too small in 15 of the 22 where it was neutral. On 6 shifts between two forms of a guest, mostly in heavily doped or implanted samples, r²SCAN's mean miss was 2.55 eV (89%), with every sign right. Most of that miss is from two shifts in SiO₂ between forms of opposite charge, which it made about 2.5 times too large.", "known_error": "In our tests in r²SCAN, a cell about twice as large moved 35 shifts at 16 charged defects by a mean 0.02 eV (1.5% of their mean size) and at most 0.08, and 12 shifts at 6 neutral ones by a mean 0.04 eV (6%) and at most 0.15, at a deep defect in silicon. A cutoff of 600 eV with harder PAW files for the light elements moved 20 shifts by a mean 0.01 eV (0.7%). Like atoms' core levels in the perfect cells differ by up to 0.04 eV, and mostly by under 0.01, so a shift of under 0.1 eV means little. Searching 61 defects again, with three times the random moves, found a lower state at 7 of their 183 stable charges (4%).", "notes": ["With one k-point, atoms that should be alike beside a deep defect in silicon can differ in their places and shifts, and the most shifted of them is the one given. ", "In our tests on a few gas molecules, the frozen core of this PAW file for Si made Si 2p shifts about 10% larger than all-electron ΔSCF's in PySCF with bonds to F or Cl, and about 20% with bonds to O."], "lines": [{"line": "Se 3d", "atom": "Se1", "which": "the defect's own Se", "neighbours_in_r²SCAN": "3 Si at 2.41 to 2.42 Å", "against": "the line of Se_Si(0) in the same crystal", "note": "With the hole the far atoms feel only part of the charge that they do of a hole in the perfect crystal (72% in r²SCAN, 72% in HSE06 and 71% in PBEsol). So some charge may have fallen towards that hole, or another final state may lie close by, and this shift is less sure. With the hole in the reference the far atoms feel only part of the charge that they do of a hole in the perfect crystal (64% in r²SCAN, 72% in HSE06 and 62% in PBEsol). So some charge may have fallen towards that hole, or another final state may lie close by, and this shift is less sure.", "shift_eV": {"r²SCAN": -0.58, "HSE06": -0.6, "PBEsol": -0.5}, "agreement_between_methods": "The three methods agree on the sign. They span 0.10 eV, or 18% of their mean size.", "parts_in_r²SCAN_eV": {"initial_state": -0.65, "screening": 0.07}, "alignment_and_images_included_in_r²SCAN_eV": 0.01, "reference_sites_in_r²SCAN": [{"neighbours": "4 Si at 2.51 to 2.56 Å"}]}, {"line": "Si 2p", "atom": "Si4", "which": "the Si whose bonds the defect changes most, or one of several such, which is on or near a site of its own, 2.4 Å from the nearest part of the defect", "neighbours_in_r²SCAN": "3 Si at 2.32 to 2.34 Å and 1 Se at 2.41 Å", "against": "the line of Si in the perfect crystal", "note": "With the hole the far atoms feel only part of the charge that they do of a hole in the perfect crystal (58% in r²SCAN, 51% in HSE06 and 62% in PBEsol). So some charge may have fallen towards that hole, or another final state may lie close by, and this shift is less sure.", "shift_eV": {"r²SCAN": 0.29, "HSE06": 0.28, "PBEsol": 0.32}, "agreement_between_methods": "The three methods agree on the sign. They span 0.04 eV, or 13% of their mean size.", "parts_in_r²SCAN_eV": {"initial_state": 0.64, "screening": -0.35}, "alignment_and_images_included_in_r²SCAN_eV": 0.03, "reference_sites_in_r²SCAN": [{"neighbours": "4 Si at 2.36 Å"}]}], "structure_in_r²SCAN": {"shape": "One Se lies 0.40 Å from a 4-fold site of Si, with 3 Si at 2.41 to 2.42 Å. One Se lies 0.40 Å from a 4-fold site of Si, with 3 Si at 2.41 to 2.42 Å. Those two atoms are 3.15 Å apart.", "largest_force_eV_per_Å": 0.01, "triplet_above_the_closed_shell_at_this_structure_and_k_point_eV": 0.19, "nearest_and_most_shifted_atoms": {"columns": "atom, x, y and z (Å from the defect's middle), and initial-state shift (eV; Se 3d and Si 2p) from its own site in the perfect crystal, or for one of the defect's own atoms from its reference", "rows": ["Se1 -0.907 0.913 0.907 -0.65", "Se2 0.908 -0.913 -0.907 -0.64", "Si3 -2.165 -0.708 2.165 +0.63", "Si4 2.166 0.707 -2.165 +0.64", "Si5 2.183 -2.152 0.726 +0.57", "Si6 -2.182 2.151 -0.727 +0.57", "Si7 -0.727 -2.152 -2.183 +0.57", "Si8 0.728 2.151 2.183 +0.57", "Si9 -0.701 3.460 3.466 +0.02", "Si10 -3.466 3.461 0.702 +0.02", "Si11 0.703 -3.461 -3.466 +0.02", "Si12 3.467 -3.461 -0.702 +0.02", "Si13 -3.467 0.707 3.468 +0.02", "Si14 3.468 -0.707 -3.468 +0.02", "Si15 0.677 -3.397 2.028 +0.16", "Si16 -0.676 3.397 -2.029 +0.16", "Si17 0.667 2.020 -3.397 +0.16", "Si18 3.397 2.021 -0.666 +0.16"]}, "references": {"Se_Si(0)": "One Se lies on a 4-fold site of Si, with 4 Si at 2.51 to 2.56 Å."}, "primitive_cell_Å": ["0.0000 2.7221 -2.7221", "-2.7221 -2.7221 0.0000", "0.0000 2.7221 2.7221"], "supercell_matrix": [[-3, -6, -3], [-3, 0, 3], [-3, 0, -3]], "nearest_image_Å": 16.3}, "run_times": ["r²SCAN relaxation in VASP, with core levels and a triplet's single point, 2 runs (216 atoms): 715 to 953 s each on 16 vCPUs (AMD EPYC).", "r²SCAN relaxation of the perfect cell in VASP, with core levels and Bader charges (216 atoms): 466 s on 16 vCPUs (AMD EPYC).", "r²SCAN single point in VASP, and its Bader charges in critic2 (216 atoms): 447 s on 16 vCPUs (Intel Xeon).", "r²SCAN single points without a core hole and with each, in VASP, from a semilocal warm-up, 3 runs (216 atoms): 488 to 635 s each on 16 vCPUs (AMD EPYC, Intel Xeon).", "HSE06 single point without a core hole, in VASP, from a semilocal warm-up, 3 runs (216 atoms): 1,026 to 1,251 s each on 16 vCPUs (AMD EPYC).", "HSE06 single point with a core hole, in VASP, from a semilocal warm-up, 4 runs (216 atoms): 870 to 1,555 s each on 16 vCPUs (AMD EPYC, Intel Xeon).", "PBEsol single points without a core hole and with each, in VASP, from a semilocal warm-up, 3 runs (216 atoms): 297 to 481 s each on 16 vCPUs (AMD EPYC).", "PBEsol single point without a core hole, in VASP, from a semilocal warm-up (216 atoms): 156 s on 16 vCPUs (AMD EPYC)."]}